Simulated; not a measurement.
{"series": "ZrI3* → ZrI2* + I*, on the clean faces of conductors", "what_changes": "the face", "about": "These values are gathered from the members' own records, and the series may have further members that aren't given here. A pair of members is compared in the methods that have both. The methods disagree on it if two put it in opposite orders, each by more than any stated margin, and it's otherwise too close to tell if one is within that margin. Signs are counted likewise. A percentage is null where the mean size is within the margin. Agreement between methods doesn't show that they're right.", "quantities": [{"quantity": "the reaction's energy, in eV", "methods_and_checks": ["Plane-wave PAW DFT. rev-vdW-DF2 made the structures and vibrations, from starts that learned potentials proposed, and r²SCAN+rVV10, optB88-vdW and RPBE are single points on those structures. optB88-vdW is close kin to rev-vdW-DF2, so their agreement shows little, and RPBE has no dispersion, so it binds large fragments too weakly. A star marks what is adsorbed. Each fragment is alone in its cell on a clean face, where a film that grows is crowded and rough. Energies are electronic, with no zero-point energy unless they say so. Against 9 binding energies of H, O and small molecules on Ru, Rh and Ir, derived from measurements, the mean absolute error was 0.33 eV (29% of the mean size) in rev-vdW-DF2, 0.49 (43%) in r²SCAN+rVV10, 0.33 (29%) in optB88-vdW and 0.29 (25%) in RPBE. In rev-vdW-DF2, all of them were too strong. RPBE's error is mostly that of NH₃ and two alkanes, which it binds too weakly or not at all. In rev-vdW-DF2, 7 differences between them of over 0.2 eV (0.61 on average) were 25% off, and 100% had the right sign. So rev-vdW-DF2 missed our pass mark (0.2 eV and 25%, with differences under 50% off and 85% right in sign). Trends between faces are barely tested. No measured case had a halogen, a precursor or a large ligand, or was on Mo or a compound. In all 26 whole reactions that were checked against tabulated enthalpies (of metal halides, carbonyls and RuO₄), all four methods put the way from the gaseous precursor to the film too far uphill, by a mean 1.6 to 1.9 eV a molecule (47% to 57% of the mean size). Their spread doesn't show this error, and how it's shared among the steps is unknown."], "members": [{"member": "D0₂₃-ZrAl₃(110)", "rev-vdW-DF2": -0.31, "r²SCAN+rVV10": -0.35, "optB88-vdW": -0.31, "RPBE": -0.46}, {"member": "ZrSi₂(021)", "rev-vdW-DF2": -0.17, "r²SCAN+rVV10": -0.26, "optB88-vdW": -0.13, "RPBE": -0.24}], "agreement": {"margin": 0.05, "all methods but RPBE": {"on_each_member's_sign": {"agree": 2, "disagree": 0}, "on_each_pair's_order": {"agree": 1, "disagree": 0}}, "all methods": {"on_each_member's_sign": {"agree": 2, "disagree": 0}, "on_each_pair's_order": {"agree": 1, "disagree": 0}}, "r²SCAN+rVV10 against rev-vdW-DF2": {"on_each_member's_sign": {"agree": 2, "disagree": 0}, "on_each_pair's_order": {"agree": 1, "disagree": 0}, "mean_difference": -0.065, "mean_absolute_difference_as_percent_of_the_mean_size": 27.1, "mean_absolute_difference_in_changes_between_members_as_percent_of_their_mean_size": 35.7}, "optB88-vdW against rev-vdW-DF2": {"on_each_member's_sign": {"agree": 2, "disagree": 0}, "on_each_pair's_order": {"agree": 1, "disagree": 0}, "mean_difference": 0.02, "mean_absolute_difference_as_percent_of_the_mean_size": 8.3, "mean_absolute_difference_in_changes_between_members_as_percent_of_their_mean_size": 28.6}, "RPBE against rev-vdW-DF2": {"on_each_member's_sign": {"agree": 2, "disagree": 0}, "on_each_pair's_order": {"agree": 1, "disagree": 0}, "mean_difference": -0.11, "mean_absolute_difference_as_percent_of_the_mean_size": 45.8, "mean_absolute_difference_in_changes_between_members_as_percent_of_their_mean_size": 57.1}}}, {"quantity": "the barrier, as the rise from the reactants to the highest of them, the top and the products, in eV", "methods_and_checks": ["Plane-wave PAW DFT. rev-vdW-DF2 made the structures and vibrations, from starts that learned potentials proposed, and r²SCAN+rVV10, optB88-vdW and RPBE are single points on those structures. optB88-vdW is close kin to rev-vdW-DF2, so their agreement shows little, and RPBE has no dispersion, so it binds large fragments too weakly. A star marks what is adsorbed. Each fragment is alone in its cell on a clean face, where a film that grows is crowded and rough. Energies are electronic, with no zero-point energy unless they say so. Against 15 barriers of small molecules on Ru, Rh, Ir and NiAl, derived from measurements (three are those of functionals that match molecular beams, one of them RPBE), the mean absolute error was 0.41 eV (46% of the mean size) in rev-vdW-DF2, 0.50 (55%) in r²SCAN+rVV10, 0.35 (39%) in optB88-vdW and 0.16 (18%) in RPBE. On average rev-vdW-DF2 put the 7 from the gas 0.56 eV (77%) too low, the 5 splittings on the surface 0.29 eV (31%) too low and the 3 recombinations 0.28 eV (22%) too high. In rev-vdW-DF2, 29 differences between them of over 0.2 eV (0.87 on average) were 58% off, and 86% had the right sign. So rev-vdW-DF2 missed our pass mark (0.2 eV and 25%, with differences under 50% off and 85% right in sign). RPBE met it. Trends between faces are barely tested. No measured case had a halogen, a precursor or a large ligand, or was on Mo or a silicide. In all 26 whole reactions that were checked against tabulated enthalpies (of metal halides, carbonyls and RuO₄), all four methods put the way from the gaseous precursor to the film too far uphill, by a mean 1.6 to 1.9 eV a molecule (47% to 57% of the mean size). Their spread doesn't show this error, and how it's shared among the steps is unknown."], "members": [{"member": "D0₂₃-ZrAl₃(110)", "rev-vdW-DF2": 0.2, "r²SCAN+rVV10": 0.23, "optB88-vdW": 0.21, "RPBE": 0.23}, {"member": "ZrSi₂(021)", "rev-vdW-DF2": 0.43, "r²SCAN+rVV10": 0.5, "optB88-vdW": 0.46, "RPBE": 0.46}], "agreement": {"margin": 0.05, "all methods but RPBE": {"on_each_member's_sign": {"agree": 2, "disagree": 0}, "on_each_pair's_order": {"agree": 1, "disagree": 0}}, "all methods": {"on_each_member's_sign": {"agree": 2, "disagree": 0}, "on_each_pair's_order": {"agree": 1, "disagree": 0}}, "r²SCAN+rVV10 against rev-vdW-DF2": {"on_each_member's_sign": {"agree": 2, "disagree": 0}, "on_each_pair's_order": {"agree": 1, "disagree": 0}, "mean_difference": 0.05, "mean_absolute_difference_as_percent_of_the_mean_size": 15.9, "mean_absolute_difference_in_changes_between_members_as_percent_of_their_mean_size": 17.4}, "optB88-vdW against rev-vdW-DF2": {"on_each_member's_sign": {"agree": 2, "disagree": 0}, "on_each_pair's_order": {"agree": 1, "disagree": 0}, "mean_difference": 0.02, "mean_absolute_difference_as_percent_of_the_mean_size": 6.3, "mean_absolute_difference_in_changes_between_members_as_percent_of_their_mean_size": 8.7}, "RPBE against rev-vdW-DF2": {"on_each_member's_sign": {"agree": 2, "disagree": 0}, "on_each_pair's_order": {"agree": 1, "disagree": 0}, "mean_difference": 0.03, "mean_absolute_difference_as_percent_of_the_mean_size": 9.5, "mean_absolute_difference_in_changes_between_members_as_percent_of_their_mean_size": 0.0}}}]}